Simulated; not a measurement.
{"step": "TiI4* + SiI3* → TiI3* + SiI4*", "face": "TiSi(210)", "about": "Part of a network of reactions for the thermal atomic layer deposition of TiSi on itself. The slab was cut from the crystal at rev-vdW-DF2's lattice (a = 6.520, b = 3.632, c = 4.994 Å), and is 8.2 Å thick, with its lowest 56% of atoms held and Si outermost. In rev-vdW-DF2 it had the lowest surface energy of 38 endings of 9 low-index faces that aren't polar, each in its smallest cell, at chemical potentials midway between those of the film's equilibria with its two neighbouring solids. In rev-vdW-DF2's tests of this slab with Cl, CO and an adatom, a finer k-mesh than the energies' moved an energy of adsorption by up to 0.005 eV (0.3%), a wider cell (where the site was the same) by 0.006 eV (0.4%), and more held layers by 0.03 eV (1.6%), where the percentages are of those energies' mean size.", "method": "Plane-wave PAW DFT in our DFT code. rev-vdW-DF2 made the structures and vibrations, from starts that learned potentials proposed, and r²SCAN+rVV10, optB88-vdW and RPBE are single points on those structures. optB88-vdW is close kin to rev-vdW-DF2, so their agreement shows little, and RPBE has no dispersion, so it binds large fragments too weakly. A star marks what is adsorbed. Each fragment is alone in its cell on a clean face, where a film that grows is crowded and rough. Energies are electronic, with no zero-point energy unless they say so. The slab is Ti64Si64, with its lowest 72 atoms held, in a cell of 1.95 nm² by 27.5 Å, with a dipole correction. Its k-mesh is 2×2 shifted for structures and 2×2 shifted for energies, which are extrapolated from a Gaussian smearing of 0.2 eV. Each energy had a search for lower electronic states. rev-vdW-DF2's also tested for a magnet, and the other methods have spin only where it found one. Wavenumbers are with the slab held still, so by the reduced mass the stretch of a bond to one of its atoms is too low, by up to about half where that atom is much the lighter. Reactants and products are each at their lowest found, and apart, from runs that aren't among those timed here. For a metal complex that any cycle doses, a whole silane, H2, O2, O3 and N2O, that is only among the forms in which it lands from the gas. Atoms count as bonded within 1.22 times the sum of their covalent radii plus 0.1 Å, and hollows of different stacking aren't told apart.", "search": "The learned potential PET-MAD began 36 scans and 80 guesses with the bonds half made, and refined the lowest, which it also tried at 24 other places. Another learned potential climbed from 32 copies of the lowest tops. DFT tried 2 of the lowest paths, and a lower one may exist. Moves between sites and conformers are taken to be faster than the step. One calculator jumped between all these structures, which is the likely cause of any warning on its trajectory's energy.", "known_errors": ["Against 15 barriers of small molecules on Ru, Rh, Ir and NiAl, derived from measurements (three are those of functionals that match molecular beams, one of them RPBE), the mean absolute error was 0.41 eV (46% of the mean size) in rev-vdW-DF2, 0.50 (55%) in r²SCAN+rVV10, 0.35 (39%) in optB88-vdW and 0.16 (18%) in RPBE. On average rev-vdW-DF2 put the 7 from the gas 0.56 eV (77%) too low, the 5 splittings on the surface 0.29 eV (31%) too low and the 3 recombinations 0.28 eV (22%) too high. In rev-vdW-DF2, 29 differences between them of over 0.2 eV (0.87 on average) were 58% off, and 86% had the right sign. So rev-vdW-DF2 missed our pass mark (0.2 eV and 25%, with differences under 50% off and 85% right in sign). RPBE met it. Trends between faces are barely tested. No measured case had a halogen, a precursor or a large ligand, or was on Mo or a silicide.", "In all 26 whole reactions that were checked against tabulated enthalpies (of metal halides, carbonyls and RuO₄), all four methods put the way from the gaseous precursor to the film too far uphill, by a mean 1.6 to 1.9 eV a molecule (47% to 57% of the mean size). Their spread doesn't show this error, and how it's shared among the steps is unknown.", "A random 162 steps were searched again on PET-MAD alone, about three times as hard and from another seed. In rev-vdW-DF2 its top was over 0.1 eV lower (about 14% of a typical barrier) in 24, and that much higher in 11. Only 10 of the lower ones were converged saddles that lead to the products, and those were at most 0.5 eV lower.", "As a test of the program alone, VASP made r²SCAN+rVV10 single points on the same structures for 1099 steps of smaller fragments without spin. Its barriers differed from our DFT code's by a mean 0.004 eV (0.6% of their mean size), and by at most 0.03."], "outcome": "The top is a saddle that was converged on DFT's forces, with a negative curvature along its mode. DFT relaxations from its two sides gave the structures before and after it. Those could stop at 0.05 eV/Å, so either may be a shelf and no true minimum.", "top_above_the_reactants_eV": {"rev-vdW-DF2": 0.43, "r²SCAN+rVV10": 0.45, "optB88-vdW": 0.51, "RPBE": 0.71, "range": "0.28 eV, 53% of their mean size (0.08 eV without RPBE)"}, "reaction_energy_eV": {"rev-vdW-DF2": 0.08, "r²SCAN+rVV10": 0.03, "optB88-vdW": 0.12, "RPBE": 0.17, "range": "0.14 eV, of values near zero (0.09 eV without RPBE)", "signs": "too near zero to tell"}, "rates": {"about": "By transition-state theory, at kT/h over the highest in free energy of the top and the two sides, with no tunnelling, diffusion or count of equivalent paths. Where two fragments meet, a constant is per site, and is to be multiplied by both coverages. The adsorbate's atoms vibrate harmonically on a rigid slab, with imaginary modes and those under 50 cm⁻¹ raised to that, which understates the entropy of what is loosely bound.", "°C": [200, 300, 400], "forward": {"rev-vdW-DF2_zero_point_change_to_the_top_eV": -0.01, "rev-vdW-DF2_prefactor_over_the_top_at_300_°C_per_s": "3.5e+12", "log10_rate_constant_per_s": {"rev-vdW-DF2": [8.1, 8.9, 9.4], "r²SCAN+rVV10": [7.8, 8.7, 9.3], "optB88-vdW": [7.1, 8.1, 8.8], "RPBE": [5.0, 6.3, 7.3], "range": [3.1, 2.6, 2.1], "range_without_RPBE": [1.0, 0.8, 0.6]}}, "backward": {"rev-vdW-DF2_zero_point_change_to_the_top_eV": -0.01, "rev-vdW-DF2_prefactor_over_the_top_at_300_°C_per_s": "2.0e+12", "log10_rate_constant_per_s": {"rev-vdW-DF2": [8.7, 9.3, 9.8], "r²SCAN+rVV10": [7.9, 8.7, 9.3], "optB88-vdW": [8.2, 8.9, 9.4], "RPBE": [6.6, 7.6, 8.3], "range": [2.1, 1.7, 1.5], "range_without_RPBE": [0.8, 0.6, 0.5]}}}, "in_rev-vdW-DF2": {"apart": {"TiI4*": "Ti to 2 Si and 3 Ti; I to 1 Ti (×3); I to 1 Si and 2 Ti", "SiI3*": "I to 1 Ti (×3); Si to 1 Si", "TiI3*": "Ti to 2 Si and 3 Ti; I to 1 Ti (×2); I to 2 Ti", "SiI4*": "I to 1 Ti (×2); Si to 1 Si; I to 2 Ti; I to 1 Si and 2 Ti"}, "along_the_path": {"before": {"eV_against_the_top_on_the_structures_mesh": -0.05, "parting_Ti1–I2_Å": 3.05, "forming_I2–Si7_Å": 4.21, "bonded": "Ti to 2 Si and 3 Ti; I to 1 Si and 2 Ti (×2); I to 2 Ti (×2); I to 1 Ti (×3); Si to 1 Si"}, "top": {"eV_against_the_top_on_the_structures_mesh": 0.0, "parting_Ti1–I2_Å": 3.58, "forming_I2–Si7_Å": 3.63, "bonded": "Ti to 2 Si and 3 Ti; I to 2 Ti (×3); I to 1 Si and 2 Ti; I to 1 Ti (×3); Si to 1 Si"}, "after": {"eV_against_the_top_on_the_structures_mesh": -0.37, "parting_Ti1–I2_Å": 4.17, "forming_I2–Si7_Å": 2.8, "bonded": "Ti to 2 Si and 3 Ti; I to 2 Ti (×2); I to 1 Ti (×4); Si to 1 Si; I to 1 Si and 2 Ti"}}, "at_the_top": {"bonds_to_the_slab_Å": {"Ti1–Si(s)": [2.51, 2.54], "Ti1–Ti(s)": [3.16, 3.21, 3.25], "I2–Ti(s)": [3.0, 3.08], "I3–Ti(s)": [3.04, 3.22], "I3–Si(s)": [3.05], "I4–Ti(s)": [3.08, 3.1], "I5–Ti(s)": [2.83], "I6–Ti(s)": [2.76], "Si7–Si(s)": [2.39], "I8–Ti(s)": [2.75], "I9–Ti(s)": [3.05, 3.11]}, "own_bonds_Å": {"Ti1–I3": 2.69, "Ti1–I4": 2.8, "Ti1–I5": 2.76, "I6–Si7": 2.87, "Si7–I8": 2.92, "Si7–I9": 2.86}, "bader_charge_e": -1.57, "bader_charges_e": {"Ti1": 1.25, "I2": -0.48, "I3": -0.48, "I4": -0.51, "I5": -0.52, "I6": -0.44, "Si7": 0.47, "I8": -0.43, "I9": -0.43}, "work_function_eV": {"clean": 4.58, "with_it": 4.64}, "d_band_centre_of_the_bonded_atoms_when_clean_eV": 1.03, "largest_move_of_a_slab_atom_Å": 0.27, "wavenumbers_cm-1": "25i 21 33 35 37 42 45 47 55 58 61 68 71 73 77 83 86 87 91 106 113 130 143 171 237 252 258", "structure_Å": "Ti1 0.00 0.00 1.55; I2 2.10 -2.86 2.07; I3 2.41 0.97 2.22; I4 -2.23 -1.60 2.09; I5 -1.20 2.27 2.55; I6 6.53 -4.61 2.51; Si7 4.01 -5.94 2.20; I8 1.38 -7.18 2.43; I9 5.20 -8.54 2.08; Si(s) 0.33 0.43 -0.91; Ti(s) -2.10 -0.45 -0.77; Ti(s) 2.61 -0.92 -0.15; Ti(s) -0.96 2.47 -0.26; Si(s) 0.15 -1.83 -0.21; Ti(s) 1.55 -3.88 -0.78; Ti(s) 2.19 2.20 -0.74; Si(s) 4.40 0.95 -0.09; Ti(s) -1.71 -3.52 -0.30; Ti(s) 6.25 -4.44 -0.23; Si(s) 3.72 -5.33 -0.09; Ti(s) 1.84 -7.09 -0.28; Ti(s) 5.08 -7.45 -0.77; Ti(s) 5.49 -10.47 -0.33"}}, "notes": ["Whatever has over nine atoms other than H, or touched its own image, is in a wider cell than the rest. Each energy is taken against its own cell's clean slab.", "Past the top further bonds part, to give TiI3* + SiI2* + 2 I*, so the path doesn't end at the equation's products, and any backward rate follows only from detailed balance."], "run_times": ["a search for a fragment's poses with the learned potential PET-MAD (133 atoms): 1,692 s on 16 vCPUs (Intel Xeon).", "a search for a step's saddles with the learned potential PET-MAD (137 atoms): 3,472 s on 16 vCPUs (AMD EPYC).", "rev-vdW-DF2 search for a saddle and its ends in our DFT code, with the learned potential PET-MAD choosing the steps, 2 runs (137 atoms): 2,619 to 4,031 s each on 16 vCPUs (AMD EPYC, Intel Xeon).", "rev-vdW-DF2 relaxation of a slab in our DFT code (128 atoms): 98 s on 16 vCPUs (AMD EPYC).", "rev-vdW-DF2 single point on a slab in our DFT code, with a search for lower electronic states, 3 runs (128 to 137 atoms): 168 to 528 s each on 16 vCPUs (AMD EPYC, Intel Xeon).", "r²SCAN+rVV10 single point on a slab in our DFT code, with a search for lower electronic states, 2 runs (128 to 137 atoms): 363 to 420 s each on 16 vCPUs (Intel Xeon).", "optB88-vdW single point on a slab in our DFT code, with a search for lower electronic states, 2 runs (128 to 137 atoms): 114 to 154 s each on 16 vCPUs (Intel Xeon).", "RPBE single point on a slab in our DFT code, with a search for lower electronic states, 2 runs (128 to 137 atoms): 49 to 81 s each on 16 vCPUs (AMD EPYC, Intel Xeon).", "searches for saddles and their ends with a learned potential, and not DFT (137 atoms): 29 s on one shared H100.", "rev-vdW-DF2 force constants of an adsorbate by finite differences in our DFT code, 2 runs (137 atoms): 827 to 2,207 s each on 16 vCPUs (AMD EPYC, Intel Xeon)."]}